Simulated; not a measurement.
{"formula": "Ag3PuI2Cl6", "space_group": "C2/m", "property": "magnetic ordering temperature, exchange couplings and magnons", "method": {"name": "r²SCAN linear response, with a classical Monte Carlo", "program": "The DFT code and UppASD 6.0.2", "known_error": "Our tests had too few crystals with such spins to give its error, but a weak ferromagnet's temperature can be over ten times too high."}, "notes": ["These values belong to the calculated collinear order, which may well not be the real one, and another order would have others.", "The spins are turned slightly, with all the electrons free to relax, and the energy is mapped on E = −Σ J e·e over pairs of unit vectors, so a positive J favours parallel spins.", "The response is on a k-mesh of 256 points, with 132 empty bands and a smearing of 0.1 eV.", "The response leaves out the U with which the crystal was relaxed.", "The Curie–Weiss temperature is much rougher than an ordering temperature, and can have the wrong sign where couplings compete.", "The remaining notes are on the crystal's structure and ground state.", "r²SCAN+U can choose the wrong magnetic order, or give one to a crystal that really has none."], "caution": "Some of these results are doubtful; see the notes after them.", "values": {"curie_temperature_K": null}, "structure": {"cell": {"a": 14.095, "b": 7.831, "c": 6.282, "beta": 92.29}, "sites": [["Ag", "2a", 0, 0, 0], ["Ag", "4f", 0.25, 0.25, 0.5], ["Pu", "2d", 0, 0.5, 0.5], ["I", "4i", 0.1782, 0, 0.2216], ["Cl", "4i", 0.3474, 0, 0.7314], ["Cl", "8j", 0.0747, 0.2618, 0.7466]], "relaxed_in": "r²SCAN+U (U = 1 eV on Pu)", "starting_structure": "a calculated one from the Alexandria database"}, "ground_state": {"method": "r²SCAN+U", "program": "dft", "energy_above_hull_meV_per_atom": 66, "magnetic_order": "ferromagnetic", "kind_of_order_is_decided_in_this_method": false}, "notes_on_the_results": {"notes": ["Because of the f moments of Pu, none of the figures below is given as a value.", "An oxide or a halide without a gap is often a false metal, whose couplings can be far from the real crystal's.", "In this calculation it is a metal. Its spins are Pu 3.26 μB, with what they induce around them. The moment on I (0.11 μB) counts as induced, and not as a spin. Spin–orbit coupling is left out, and the functional describes the f moments of Pu badly, so what follows may be far from the truth.", "The chief couplings in meV, each with the first atom's number of such neighbours: Pu–Pu +0.50 (2 at 6.28 Å), +0.90 (2 at 7.83 Å), +0.32 (4 at 8.06 Å), +0.38 (4 at 10.04 Å), +0.14 (4 at 10.04 Å), +0.07 (4 at 10.39 Å).", "All of one atom's couplings add up to: Pu +5.31 meV. The model fades them out between 7 and 14 Å, and each sum is of the faded ones, though the chief couplings are given whole.", "In the model this order is stable against every small turn, so no spiral, canting or other order lies lower.", "In a classical Monte Carlo (UppASD) it orders at 16 K, against 21 K in mean field. The order's stiffness depends on distant couplings, which fade out of the model between 7 and 14 Å, so the Monte Carlo's figure is rough. The Curie–Weiss temperature is +21 K.", "Magnons, by UppASD's linear spin-wave theory without anisotropy: their band is 4.4 meV wide, and the stiffness D of ħω = Dq² is 35 meV Å², the geometric mean of three principal values that run from 25 to 58. That is an exchange stiffness A of 0.13 pJ/m. But the long waves depend too much on distant couplings for that to be given as a value. The higher magnons would be broadened by the electrons' spin flips.", "The remaining notes are on the crystal's structure and ground state.", "The ground state's moments on plutonium are the spins alone, without the orbital moments that spin–orbit coupling brings. The real moments on plutonium, and their order, may be quite different, or they may vanish.", "The magnetic order is undecided, since the lowest states are too close to rank with confidence.", "The crystal comes out as a metal with its U, which suits insulators: a U favours moments, and an order of charges or orbitals that would open a gap can be missed.", "Spin–orbit coupling takes the ground state's density of states at the Fermi level from 0.50 to 0.64 per eV per atom."]}, "run_times": {"this_property": ["r²SCAN single point (12 atoms, 48 k-points, spin-polarised, light settings): 1.9 min on 4 vCPUs (Intel Xeon).", "r²SCAN single point with exchange couplings (12 atoms, 256 k-points, spin-polarised): 12 min on 32 vCPUs (Intel Xeon).", "UppASD, classical Heisenberg Monte Carlo temperature scan with the model's ground state and spin waves (1 spin and 13 couplings per cell, supercells of some thousands of spins): 19 s on 16 vCPUs (AMD EPYC).", "Together these used 6.5 vCPU-hours."]}}